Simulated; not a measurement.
{"formula": "Y2TiPt4Al3", "space_group": "P-4m2", "property": "Bader charges", "method": {"name": "r²SCAN, with Bader's analysis of the density", "program": "our DFT code", "known_error": "In our tests on over 100 crystals, our DFT code's and VASP's mean charges of an element differed by 0.01 e in the median, and by about 0.3 e at most, in perchlorates, where our DFT code's match a calculation with all the electrons."}, "notes": ["Sites are numbered by element in the order of the structure's list, and are given only where an element's atoms differ by 0.05 e or more.", "A Bader charge is not an oxidation state: in a salt it's usually smaller, and in an alloy it also counts how the atoms share the space.", "Our own script averages the atoms' charges, and gives any maximum of the density on a bond between two like atoms of a non-metal or metalloid to those atoms.", "Electrons between the atoms, as in an electride, count as an atom's unless the density has a maximum there.", "The values leave out spin–orbit coupling.", "The remaining notes are on the crystal's structure and ground state.", "r²SCAN can give a metal moments that are too large, or that the real one lacks, and can choose the wrong order."], "values": {"mean_charges_e": {"Y": 1.79, "Ti": 1.4, "Pt": -2.62, "Al": 1.83}, "charges_of_unlike_sites_e": {"Pt1": -2.01, "Pt2": -1.98, "Pt3": -3.24, "Al1": 1.75, "Al2": 1.87}, "mean_basin_volumes_Å3": {"Y": 15.6, "Ti": 10.7, "Pt": 30.4, "Al": 7.1}}, "structure": {"cell": {"a": 4.162, "c": 10.674}, "sites": [["Y", "2g", 0, 0.5, 0.2541], ["Ti", "1a", 0, 0, 0], ["Pt", "1c", 0.5, 0.5, 0.5], ["Pt", "1d", 0, 0, 0.5], ["Pt", "2g", 0, 0.5, 0.8594], ["Al", "1b", 0.5, 0.5, 0], ["Al", "2g", 0, 0.5, 0.6296]], "relaxed_in": "r²SCAN", "starting_structure": "a calculated one from the Alexandria database"}, "ground_state": {"method": "r²SCAN", "program": "our DFT code", "energy_above_hull_meV_per_atom": 40, "magnetic_order": "antiferromagnetic"}, "run_times": {"this_property": ["Our DFT code, r²SCAN single point with Bader charges (20 atoms, 288 k-points, spin-polarised): 45 s on 16 vCPUs (AMD EPYC)."]}}